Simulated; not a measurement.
{"formula": "ScNiPt4Ga2", "space_group": "P4/mmm", "property": "relaxed structure and formation energy", "method": {"name": "r²SCAN", "program": "our DFT code", "known_error": "On magnetic metals in our tests, it missed measured formation enthalpies by 0.08 eV per atom and volumes by 2% on average. Its competing phases and elements may have used any of our builds. Put on one zero, their energies agreed within 0.13 meV per atom in nine of ten, but about one magnetic run in fifty ended in another state."}, "notes": ["A learned potential took the relaxation's first steps, and DFT finished it. No distortion of lower symmetry was looked for, except any that an order of spins or orbitals brings, so the crystal may be unstable against one.", "The values with spin–orbit coupling rest on a further run, with no atom moved and the spins started along c. All the others leave it out. In our tests on six compounds, our DFT code and VASP differed by 0.01 eV per atom on average in the coupling's effect on the formation energy.", "The hull is built from a list of measured and predicted phases of these elements, in the same method. Most of those were relaxed by a learned potential and then loosely by DFT, which in a few left the potential's cell as it was.", "In our tests the cohesive energies of 22 transition metals missed by 0.4 eV per atom on average, and a compound carries its elements' errors in proportion.", "The states at the Fermi level are averaged over about 0.1 eV.", "A label such as Ga1 counts that element's sites, in the structure's order.", "The formation energy is relative to hcp Sc (ferromagnetic in r²SCAN, unlike the real metal; the moments lower that metal by about 40 meV per Sc atom), ferromagnetic fcc Ni, fcc Pt and α-Ga.", "Our list of phases has no other structure of this formula, so none was compared."], "caution": "Some of these results are doubtful; see the notes after them.", "structure": {"cell": {"a": 4.019, "c": 7.279}, "sites": [["Sc", "1a", 0, 0, 0], ["Ni", "1d", 0.5, 0.5, 0.5], ["Pt", "4i", 0, 0.5, 0.2591], ["Ga", "1b", 0, 0, 0.5], ["Ga", "1c", 0.5, 0.5, 0]], "relaxed_in": "r²SCAN", "before_relaxation": {"source": "a calculated one from the Open Quantum Materials Database", "space_group": "P4/mmm", "cell": {"a": 4.054, "c": 7.322}, "sites": [["Sc", "1a", 0, 0, 0], ["Ni", "1d", 0.5, 0.5, 0.5], ["Pt", "4i", 0, 0.5, 0.2579], ["Ga", "1b", 0, 0, 0.5], ["Ga", "1c", 0.5, 0.5, 0]]}}, "values": {"formation_energy_eV_per_atom": -0.764, "energy_above_hull_meV_per_atom": 82, "cohesive_energy_eV_per_atom": 5.4, "band_gap_eV": 0.0, "states_at_fermi_level_per_eV_per_atom": 0.36, "unenhanced_sommerfeld_coefficient_mJ_per_K2_per_mol_of_atoms": 0.85, "density_g_per_cm3": 14.46, "volume_Å3_per_atom": 14.69, "magnetic_order": "ferromagnetic", "kind_of_order_is_decided_in_this_method": false, "net_moment_μB_per_formula_unit": 0.37, "formation_energy_with_spin_orbit_eV_per_atom": -0.738, "band_gap_with_spin_orbit_eV": 0.0, "dimensions_of_bonding": 3, "is_polar": false, "nearest_neighbours_Å": {"Ni–Pt": 2.67, "Pt–Ga": 2.67, "Sc–Pt": 2.76}, "neighbours": {"Sc": "8 Pt at 2.76 Å and 4 Ga at 2.84 Å [cuboctahedron]", "Ni": "8 Pt at 2.67 Å and 4 Ga at 2.84 Å [cuboctahedron]", "Pt": "2 Ni at 2.67 Å, 4 Ga (2 at 2.67 and 2 at 2.76 Å), 2 Sc at 2.76 Å and 4 Pt at 2.84 Å [cuboctahedron]", "Ga1": "8 Pt at 2.67 Å and 4 Ni at 2.84 Å [cuboctahedron]", "Ga2": "8 Pt at 2.76 Å and 4 Sc at 2.84 Å [cuboctahedron]"}, "lowest_mixture_of_other_formulas": [{"formula": "ScPt3", "space_group": "Pm-3m", "share_of_atoms": 0.375, "formation_energy_eV_per_atom": -1.119, "structure_is_from": "the Materials Project"}, {"formula": "PtGa", "space_group": "P6_3/mmc", "share_of_atoms": 0.25, "formation_energy_eV_per_atom": -0.708, "structure_is_from": "Alexandria"}, {"formula": "Ni2Ga", "space_group": "Pmma", "share_of_atoms": 0.188, "formation_energy_eV_per_atom": -0.333, "structure_is_by_analogy": true}, {"formula": "ScPt3Ga2", "space_group": "P6_3/mmc", "share_of_atoms": 0.188, "formation_energy_eV_per_atom": -1.0, "structure_is_by_analogy": true}], "energy_above_that_mixture_meV_per_atom": 82}, "notes_on_the_results": {"notes": ["The magnetic order is undecided, since the lowest states are too close to rank with confidence. DFT often gives a metal weak moments that the real one lacks, so this one's may not be real.", "Its states at the Fermi level have no value with spin–orbit coupling, since the ground state and the further runs with it and without it don't all have the same net moment, which may or may not be the coupling's doing.", "Spin–orbit coupling takes its largest spin moment from 0.17 to 0.09 μB."]}, "run_times": {"relaxation_and_ground_state": ["The learned potential PET-OMat, first guess at the structure, which DFT may not use (8 atoms): 14 s on 4 vCPUs (AMD EPYC).", "Our DFT code, r²SCAN single point, 9 runs: from 11 s (8 atoms, 72 k-points, spin-polarised) to 2.7 min (16 atoms, 144 k-points, spin-polarised, light settings) on 4 vCPUs (Intel Xeon), summing to 7.0 min.", "Our DFT code, r²SCAN single point, 3 runs (16 atoms, spin-polarised): from 15 s (144 k-points, light settings) to 25 s (400 k-points) on 16 vCPUs, summing to 60 s.", "Our DFT code, r²SCAN relaxation, 2 runs (8 atoms, 405 k-points, spin-polarised, 5 steps): 9 s each on 16 vCPUs (AMD EPYC).", "Our DFT code, r²SCAN single point (16 atoms, 147 k-points, spin-polarised, light settings): 66 s on 4 vCPUs (Intel Xeon).", "Our DFT code, r²SCAN single point with band energies (8 atoms, 800 k-points, bands at 175 k-points, spin-polarised): 13 s on 16 vCPUs (AMD EPYC).", "Our DFT code, r²SCAN single point with density of states, 2 runs (8 atoms, 144 k-points, 1,152-point k-mesh for the density of states, spin-polarised): 54 to 65 s each on 4 vCPUs (Intel Xeon).", "Our DFT code, r²SCAN+SOC single point with density of states (8 atoms, 144 k-points, 1,152-point k-mesh for the density of states): 23 s on 16 vCPUs (AMD EPYC).", "Together these used 72 vCPU-minutes."]}}